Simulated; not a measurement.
{"material": "HfSSe on SnS₂", "family": "stacked monolayers of unlike semiconductors", "design": {"first": "SnS2", "second": "HfSSe"}, "what": "The band offsets of one monolayer on another. The barrier for an electron is the second sheet's conduction edge less the first's, and for a hole the first's valence edge less the second's. Where a sheet's two faces are of different elements, the one named last faces the other sheet. A polar sheet's free structure may be given either way up. No sheet's stability was tested. Structures are Cartesian, in Å.", "method": "Each free sheet is relaxed in r²SCAN+rVV10 within its structure type, after a rough relaxation in PBEsol. Its band edges against the vacuum are HSE06's, with r²SCAN's shift by spin–orbit coupling. A slightly strained common cell, relaxed in r²SCAN+rVV10, adds the dipole that joining makes. It stands for a twisted or incommensurate stack, on which the spacing and binding depend. The sheets' mixing of states and screening of each other are left out, as are excitons, and an alloy is one ordered cell. All is in VASP, without spin polarisation.", "check_against_measurements": {"summary": "No barrier for electrons was scored against a measurement in this family. Five between dichalcogenides of Mo, W or Pt were missed by 0.07 eV on average (Baranowski 2017, Li 2021, Catanzaro 2023, Zhao 2024, Zhang 2025). The one that was found for another sheet, from MoS₂ into BN, is converted from two measurements for holes that disagree (Xing 2020, Huberich 2026), and the calculation is 1.3 eV under their mean. The barrier for holes failed its check, mostly through doubtful measurements that it missed by up to 2.8 eV, as from WSe₂ into SnS₂ (Zribi 2019). It was 0.4 to 0.5 eV too small into BN from three dichalcogenides (Ulstrup 2019, Sushko 2020, Magorrian 2022), and 0.4 too large from MoSe₂ into PbI₂ (Xiao 2020). From WS₂ into GaS it is 0.97 eV, against 0.58 for stoichiometric GaS and 0.92 for a sulphur-poor film (Lu 2021). The least change below is a guess from those misses. No binding energy was checked.", "properties": {"barrier for electrons": {"bar": "unchecked", "least_change_taken_as_resolved": "0.6 eV"}}, "failed": {"barrier for holes": "an error in a change of 1.12 eV, against a bar of 0.35 and 1.07 for predicting no change, mostly through three doubtful measurements among nine"}}, "caution": "Some of these results are doubtful; see the notes after them.", "first": {"name": "SnS2", "formula": "SnS2", "structure_type": "octahedra, like CdI₂", "edges_against_the_facing_vacuum_eV": {"r2SCAN": {"valence": -7.094, "conduction": -5.125}, "HSE06": {"valence": -7.396, "conduction": -4.936}, "HSE06_with_spin_orbit_shift": {"valence": -7.391, "conduction": -4.934}}, "edges_in_this_cell's_zone": ["0.28 Å⁻¹ from Γ", "M"], "gap_eV": 2.457, "least_direct_gap_eV": 2.74, "vacuum_rise_from_far_to_facing_side_eV": 0.0, "before_relaxing": {"symbols": ["S", "Sn", "S"], "cell": [[3.4892, 0.0, 0.0], [-1.7446, 3.021736, 0.0], [0.0, 0.0, 16.753491]], "positions": [[-0.0, 2.014491, 7.0], [0.0, 0.0, 8.376745], [1.7446, 1.007245, 9.753491]]}, "relaxed": {"symbols": ["S", "Sn", "S"], "cell": [[3.656027, 0.0, 0.0], [-1.828014, 3.166213, 0.0], [0.0, 0.0, 16.933342]], "positions": [[-0.0, 2.110808, 7.0], [-0.0, 0.0, 8.466671], [1.828014, 1.055404, 9.933342]]}}, "second": {"name": "HfSSe", "formula": "HfSeS", "structure_type": "octahedra, like CdI₂", "edges_against_the_facing_vacuum_eV": {"r2SCAN": {"valence": -6.143, "conduction": -4.984}, "HSE06": {"valence": -6.394, "conduction": -4.838}, "HSE06_with_spin_orbit_shift": {"valence": -6.246, "conduction": -4.835}}, "edges_in_this_cell's_zone": ["Γ", "M"], "gap_eV": 1.411, "least_direct_gap_eV": 2.289, "vacuum_rise_from_far_to_facing_side_eV": 0.069, "before_relaxing": {"symbols": ["S", "Hf", "Se"], "cell": [[3.6465, 0.0, 0.0], [-1.82325, 3.157962, 0.0], [0.0, 0.0, 17.129279]], "positions": [[-0.0, 2.105308, 7.0], [0.0, 0.0, 8.438812], [1.82325, 1.052654, 10.129279]]}, "relaxed": {"symbols": ["S", "Hf", "Se"], "cell": [[3.689182, 0.0, 0.0], [-1.844591, 3.194925, 0.0], [0.0, 0.0, 16.992775]], "positions": [[-0.0, 2.12995, 7.0], [-0.0, 0.0, 8.385896], [1.844591, 1.064975, 9.992775]]}}, "alignment": "type II, with electrons in SnS₂ and holes in HfSSe, 1.28 eV apart", "barriers_from_first_into_second_eV": {"electron": 0.134, "hole": -1.18}, "stack": {"principal_strains": [[0.0045, 0.0045], [-0.0045, -0.0045]], "spacing_A": 3.445, "rigid_binding_meV_per_A2": 13.06, "rise_of_second_sheet_by_the_dipole_eV": 0.036, "before_relaxing": {"symbols": ["S", "Sn", "S", "S", "Sn", "S", "S", "Sn", "S", "S", "Sn", "S", "S", "Sn", "S", "S", "Sn", "S", "S", "Sn", "S", "S", "Hf", "Se", "S", "Hf", "Se", "S", "Hf", "Se", "S", "Hf", "Se", "S", "Hf", "Se", "S", "Hf", "Se", "S", "Hf", "Se"], "cell": [[9.716897, 0.0, 0.0], [4.858449, 8.41508, 0.0], [0.0, 0.0, 23.265117]], "positions": [[9.716898, 5.610054, 7.0], [11.105026, 7.212926, 8.466671], [9.022833, 7.613645, 9.933342], [9.022833, 2.003591, 7.0], [10.410962, 3.606463, 8.466671], [8.328769, 4.007182, 9.933342], [6.246577, 4.4079, 7.0], [7.634705, 6.010772, 8.466671], [5.552513, 6.41149, 9.933342], [5.552513, 0.801437, 7.0], [6.940641, 2.404309, 8.466671], [4.858449, 2.805027, 9.933342], [2.776257, 3.205746, 7.0], [4.164385, 4.808617, 8.466671], [11.79909, 5.209336, 9.933342], [6.940642, 8.014363, 7.0], [3.470321, 1.202154, 8.466671], [1.388128, 1.602873, 9.933342], [13.187218, 6.812209, 7.0], [0.0, 0.0, 8.466671], [7.634705, 0.400719, 9.933342], [11.415026, 4.177181, 16.265117], [12.10909, 6.180772, 14.879221], [10.026898, 5.780054, 13.272342], [7.944705, 5.379335, 16.265117], [8.63877, 7.382926, 14.879221], [6.556577, 6.982208, 13.272342], [8.638769, 1.772872, 16.265117], [9.332833, 3.776463, 14.879221], [7.250641, 3.375745, 13.272342], [5.168449, 2.975027, 16.265117], [5.862513, 4.978617, 14.879221], [3.780321, 4.577899, 13.272342], [10.720962, 7.783644, 16.265117], [6.556577, 1.372154, 14.879221], [4.474385, 0.971436, 13.272342], [2.392192, 0.570718, 16.265117], [3.086257, 2.574309, 14.879221], [10.720961, 2.173591, 13.272342], [4.474385, 6.58149, 16.265117], [0.31, 0.17, 14.879221], [12.803154, 8.184362, 13.272342]]}, "relaxed": {"symbols": ["S", "Sn", "S", "S", "Sn", "S", "S", "Sn", "S", "S", "Sn", "S", "S", "Sn", "S", "S", "Sn", "S", "S", "Sn", "S", "S", "Hf", "Se", "S", "Hf", "Se", "S", "Hf", "Se", "S", "Hf", "Se", "S", "Hf", "Se", "S", "Hf", "Se", "S", "Hf", "Se"], "cell": [[9.716897, 0.0, 0.0], [4.858449, 8.41508, 0.0], [0.0, 0.0, 23.377683]], "positions": [[9.717241, 5.610602, 7.000476], [11.103628, 7.212333, 8.461697], [9.021868, 7.612691, 9.927965], [9.023245, 2.004263, 7.000212], [10.410876, 3.608066, 8.461552], [8.332779, 4.009034, 9.92503], [6.248138, 4.409179, 7.000997], [7.635747, 6.010583, 8.462021], [5.548068, 6.407725, 9.92485], [5.552386, 0.79972, 7.000326], [6.940018, 2.405097, 8.462011], [4.859157, 2.805889, 9.928897], [2.774534, 3.205793, 7.001021], [4.163696, 4.808119, 8.463548], [11.799251, 5.209491, 9.927665], [6.941042, 8.013045, 7.0], [3.471661, 1.201427, 8.462277], [1.392059, 1.598991, 9.919661], [13.186282, 6.812554, 7.00046], [0.000394, -0.000334, 8.459729], [7.631625, 0.406325, 9.920022], [11.415241, 4.178246, 16.377564], [12.109173, 6.180514, 14.983607], [10.026117, 5.780275, 13.364979], [7.943645, 5.378302, 16.377134], [8.63879, 7.382814, 14.984331], [6.559922, 6.98409, 13.369941], [8.637857, 1.7733, 16.377078], [9.332711, 3.776411, 14.983603], [7.247504, 3.373748, 13.369605], [5.168623, 2.97491, 16.376848], [5.861989, 4.978941, 14.982449], [3.781195, 4.578579, 13.365427], [10.720462, 7.78342, 16.37684], [6.556828, 1.37237, 14.98293], [4.474285, 0.971385, 13.366244], [2.39261, 0.571438, 16.377539], [3.086606, 2.574246, 14.98239], [10.718692, 2.176933, 13.376601], [4.475932, 6.580575, 16.377683], [0.310184, 0.169961, 14.983203], [12.804871, 8.180567, 13.376525]]}}, "notes_on_the_results": {"warnings": ["One barrier is too near zero for this method to settle the type of alignment."]}, "run_times": ["r²SCAN+rVV10 relaxation of a free sheet in VASP, on 9×9 k-points, 2 runs (3 atoms): 256 to 1,118 s each on 16 vCPUs (AMD EPYC).", "r²SCAN and HSE06 bands of a free sheet in VASP, on 18×18 k-points (3 atoms): 174 s on 16 vCPUs (Intel Xeon).", "r²SCAN bands of a free sheet with spin–orbit coupling in VASP, on 36×36 k-points (3 atoms): 240 s on 16 vCPUs (Intel Xeon).", "r²SCAN and HSE06 bands of a free sheet in VASP, on 12×12 k-points (3 atoms): 145 s on 16 vCPUs (Intel Xeon).", "r²SCAN bands of a free sheet with spin–orbit coupling in VASP, on 24×24 k-points (3 atoms): 318 s on 16 vCPUs (Intel Xeon).", "r²SCAN+rVV10 search for the stack's spacing in VASP, on 3×3 k-points (42 atoms): 2,093 s on 16 vCPUs (AMD EPYC).", "r²SCAN+rVV10 relaxation of the stack in VASP, on 3×3 k-points (42 atoms): 2,153 s on 16 vCPUs (AMD EPYC).", "r²SCAN+rVV10 energy and dipole of the stack in VASP, on 3×3 k-points (42 atoms): 625 s on 16 vCPUs (AMD EPYC).", "r²SCAN+rVV10 energy and dipole of the stack's lower sheet in VASP, on 3×3 k-points (21 atoms): 502 s on 16 vCPUs (AMD EPYC).", "r²SCAN+rVV10 energy and dipole of the stack's upper sheet in VASP, on 3×3 k-points (21 atoms): 566 s on 16 vCPUs (AMD EPYC)."]}